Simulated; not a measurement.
{"formula": "BaSr4S5", "space_group": "Immm", "property": "lattice thermal conductivity", "of": {"temperature_K": 300}, "method": {"name": "the phonons' Boltzmann equation with three-phonon, four-phonon and isotope scattering, and wave-like tunnelling between branches, on forces from r²SCAN+rVV10", "program": "The DFT code, phono3py 4.13 and FourPhonon 1.3, with our own scripts for the force constants", "known_error": "In our test of r²SCAN near 300 K on 44 crystals that are bonded in three dimensions, it lay typically 13% above single crystals' measured values and 50% above polycrystals', and one in ten was off by a factor of 2."}, "notes": ["Ba and Sr are ordered here on sites with like surroundings, over which a real sample may mix them at random. The conductivity is the ordered model's. Scattering by disorder is left out, so the disordered alloy's may be several times lower, above all where it mixes unlike masses.", "The conductivity is a mean over directions, for the perfect lattice as it is at 0 K, whether or not that survives to this temperature.", "The force constants were fitted to the forces in 128 randomly displaced supercells, with Born charges found by perturbation theory with r²SCAN.", "The strongest bonds set the cubic forces' share, which says little of a loosely held atom.", "The carriers' medians are weighted by the heat that each mode carries, and that of the free path needn't be the product of the other two. These medians follow whichever modes still carry the heat, so more scattering can raise them.", "Branches are counted from the lowest at each wavevector.", "The phonons' mesh has 990 wavevectors, and a listed mode's share of the heat is that of all its equivalent wavevectors together. The modes nearest Γ also stand for the longer waves that the mesh misses, so their shares, and those of the lowest frequencies, depend on the mesh.", "Tunnelling between branches is in the conductivity, and is left out of the shares of the heat and of the medians.", "An element's sites are numbered in the order in which the structure lists them.", "Wavevectors q are in the reciprocal axes of the conventional cell.", "The remaining notes are on the crystal's structure and ground state.", "The gap in r²SCAN+rVV10 is typically 20 to 30% too narrow, by our tests."], "structure": {"cell": {"a": 4.301, "b": 6.108, "c": 21.57}, "sites": [["Ba", "2a", 0, 0, 0], ["Sr", "4i", 0, 0, 0.2023], ["Sr", "4i", 0, 0, 0.3983], ["S", "2d", 0.5, 0, 0.5], ["S", "4j", 0.5, 0, 0.106], ["S", "4j", 0.5, 0, 0.3007]], "relaxed_in": "r²SCAN+rVV10", "starting_structure": "a calculated one from the Alexandria database"}, "values": {"conductivity_W_per_m_K": 6.6, "conductivity_by_axis_W_per_m_K": {"a": 7.3, "b": 7.1, "c": 5.4}, "isotopically_pure_conductivity_W_per_m_K": 6.7, "conductivity_in_100_nm_grains_W_per_m_K": 3.7, "conductivity_by_axis_within_one_100_nm_grain_W_per_m_K": {"a": 4.3, "b": 4.0, "c": 2.8}, "frequency_below_which_heat_is_carried_in_100_nm_grains_cm-1": {"50%": 78, "90%": 142}, "percent_of_heat_by_the_lowest_three_branches_in_100_nm_grains": 48, "lattice_thermal_diffusivity_mm2_per_s": 4.8, "isochoric_heat_capacity_MJ_per_m3_K": 1.39, "heat_carriers": {"median_free_path_nm": 52, "median_speed_km_per_s": 2.4, "median_lifetime_ps": 18, "percent_of_heat_capacity_that_carries_half_the_heat": 1.1}, "frequency_below_which_heat_is_carried_cm-1": {"50%": 49, "90%": 127}, "percent_of_heat_by_frequency_cm-1": {"0 to 20": 17, "20 to 40": 26, "40 to 60": 15, "60 to 80": 13, "80 to 100": 9, "100 to 120": 7, "120 to 140": 6, "140 to 160": 3, "over 160": 3}, "percent_of_heat_by_branch": {"1": 35, "2": 17, "3": 16, "4": 6, "5": 3, "6": 2, "7 to 30": 22}, "modes_that_carry_the_most_heat": [{"branch": 1, "at": "q = (1/15, 1/11, 1/3)", "equivalent_wavevectors": 8, "frequency_cm-1": 22, "speed_km_per_s": 2.5, "lifetime_ps": 260, "percent_of_heat": 4.3}, {"branch": 2, "at": "q = (1/15, 0, 1/3)", "equivalent_wavevectors": 4, "frequency_cm-1": 18, "speed_km_per_s": 2.5, "lifetime_ps": 370, "percent_of_heat": 3.3}, {"branch": 2, "at": "q = (0, 1/11, 0)", "equivalent_wavevectors": 2, "frequency_cm-1": 13, "speed_km_per_s": 2.5, "lifetime_ps": 590, "percent_of_heat": 3.0}, {"branch": 1, "at": "q = (1/15, 0, 1/3)", "equivalent_wavevectors": 4, "frequency_cm-1": 18, "speed_km_per_s": 2.4, "lifetime_ps": 310, "percent_of_heat": 2.8}, {"branch": 1, "at": "q = (0, 1/11, 0)", "equivalent_wavevectors": 2, "frequency_cm-1": 13, "speed_km_per_s": 2.5, "lifetime_ps": 520, "percent_of_heat": 2.6}, {"branch": 1, "at": "q = (0, 0, 1/3)", "equivalent_wavevectors": 2, "frequency_cm-1": 13, "speed_km_per_s": 2.5, "lifetime_ps": 470, "percent_of_heat": 2.6}, {"branch": 1, "at": "q = (1/15, 0, 0)", "equivalent_wavevectors": 2, "frequency_cm-1": 13, "speed_km_per_s": 2.5, "lifetime_ps": 480, "percent_of_heat": 2.6}, {"branch": 3, "at": "q = (1/15, 1/11, 0)", "equivalent_wavevectors": 4, "frequency_cm-1": 34, "speed_km_per_s": 4.8, "lifetime_ps": 62, "percent_of_heat": 2.0}], "heat_capacity_weighted_anharmonic_linewidth_percent_of_frequency": 1.3, "cubic_forces_at_classical_thermal_displacements_percent_of_harmonic": 17, "four_phonon_percent_of_heat_carrying_phonons_scattering": 7, "tunnelling_percent_of_conductivity": 3}, "ground_state": {"method": "r²SCAN+rVV10", "program": "dft", "energy_above_hull_meV_per_atom": 14, "magnetic_order": "none"}, "notes_on_the_results": {"notes": ["The conductivity would be 8% higher without four-phonon scattering, and unchanged in the relaxation-time approximation.", "Our own correction for the longest sound waves, which phono3py's mesh samples poorly, gives 12% of the conductivity.", "The grains' walls are taken to scatter every phonon. The conductivity in grains includes 0.20 W/(m K) of tunnelling, which was calculated again with the walls' scattering added to the modes' widths. The values by axis within one grain include tunnelling.", "By the fitted force constants, the lowest optical mode at Γ is 70 cm⁻¹, moving the atoms mostly along b, with 43% of its kinetic energy on Sr (41% on Sr1), 41% on Ba and 15% on S; and the lowest mode of the waves that double the cell, at the zone-boundary point q = (0, 0, 1), is 38 cm⁻¹, moving the atoms mostly along b, with 43% of its kinetic energy on Ba, 36% on Sr (32% on Sr2) and 20% on S. Under 40 cm⁻¹ the fit can be off by tens of cm⁻¹, and can hide a weak instability. A mode can be low because its atoms are heavy, so these shares needn't show which atom is held most loosely.", "A separate calculation of its harmonic spectrum, by frozen waves, found no imaginary mode at its own wavevectors."]}, "run_times": {"this_property": ["Drawing of randomly displaced supercells: 1 s on 4 vCPUs (AMD EPYC).", "r²SCAN+rVV10 single point, 132 runs: from 7 s (30 atoms, 8 k-points) to 21 s (50 atoms, 16 k-points) on 16 vCPUs (AMD EPYC), summing to 27 min.", "r²SCAN DFPT permittivity and Born charges with their ground state (10 atoms, 64 k-points, further k-points of its own for the field's response): 20 s on 16 vCPUs (AMD EPYC).", "phono3py and FourPhonon, phonon Boltzmann transport with three-phonon scattering and randomly sampled four-phonon processes, after a fit of force constants to given forces (10 atoms, 990 three-phonon q-points): 4.1 min on 16 vCPUs (AMD EPYC).", "Together these used 8.4 vCPU-hours."]}}